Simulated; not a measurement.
{"formula": "BiVO4", "space_group": "I4_1/a", "property": "point defect", "of": {"defect": "interstitial O"}, "method": {"name": "HSE06 supercell at one k-point, with the atoms held where r²SCAN left them after a search in PBEsol, and corrected for its size", "program": "VASP 6.6.1, with our DFT code for the band gap and the permittivities, and pydefect 0.10.1 for the correction", "known_error": "This sort of defect wasn't checked systematically, but donors' levels deeper than 0.1 eV were 0.3 eV from measured ones on average, and anion vacancies' 0.5 eV."}, "notes": ["Charges from +4 to −2 were calculated, in a supercell of 60 atoms whose images lie 10.0 Å apart. There, at one mean-value k-point, away from Γ, VASP relaxed 25 defect structures with PBEsol, and then, with r²SCAN, the best at each charge that the defect held. A relaxation stops, often at its first step in the second functional, once it is predicted to gain under 4 meV more in the first or 8 meV in the second, and that gain is counted. One that runs out of steps may have up to 50 meV left. The size correction (after Kumagai and Oba) uses a static permittivity of 67 to 90 by axis.", "Each charge's spin was chosen in PBEsol, at a k-point that splits degenerate levels, so a higher one may be the true one. Only its likeliest places were calculated, so a lower one may have been missed. Only the nearest neighbours are listed, so longer bonds may be left out.", "In such a compound of Bi and V, HSE06's gap may be too wide as well as too narrow, and the levels' depths err with it.", "The remaining notes are on the crystal's structure and ground state.", "With spin–orbit coupling a gap in r²SCAN is usually too narrow, so it needn't be nearer the real one than the gap without."], "caution": "Some of these results are doubtful; see the notes after them.", "structure": {"origin_choice": 2, "cell": {"a": 5.121, "c": 11.621}, "sites": [["Bi", "4a", 0, 0.25, 0.125], ["V", "4b", 0, 0.25, 0.625], ["O", "16f", 0.1391, 0.0011, 0.7037]], "relaxed_in": "r²SCAN", "starting_structure": "a measured one from the Crystallography Open Database"}, "values": {"host_band_gap_eV": 3.29, "stable_charges": [2, 0, -2], "further_charges_may_be_stable": true, "transition_levels": [{"charges": "+2/0", "above_valence_band_eV": 0.86, "below_conduction_band_eV": 2.42}, {"charges": "0/-2", "above_valence_band_eV": 1.76, "below_conduction_band_eV": 1.53}]}, "ground_state": {"method": "r²SCAN", "program": "our DFT code", "energy_above_hull_meV_per_atom": 0, "magnetic_order": "none"}, "notes_on_the_results": {"notes": ["VASP then ran HSE06 on seven of the defect's structures and on the perfect cell, with the atoms held. Those are the states that were stable in r²SCAN or might become so, and the hybrid hasn't tested any other charge. The valence-band top is the perfect cell's highest level, moved by r²SCAN's step from its k-point to the true top, and the gap of 3.3 eV is HSE06's by our DFT code. These values leave out spin–orbit coupling, which narrows the ground state's gap by 0.14 eV.", "As the Fermi level rises through the gap, the defect's charge goes from +2 to 0, then −2. (+2/0) lies 0.86 eV above the valence-band top and 2.42 eV below the conduction-band bottom. It takes more than one electron at once, but there the charge +1 lies 0.09 eV higher, so near that a negative U isn't shown. (0/−2) lies 1.76 eV above the valence-band top and 1.53 eV below the conduction-band bottom. It takes more than one electron at once (negative U), and there the charge −1 lies 0.56 eV higher.", "Counting from the valence-band top, the study from r²SCAN's energies, in the same gap, has (+2/0) at 0.77 eV; (0/−2) at 1.58 eV.", "At a charge of −2, it has 2 V at 2.01 Å, 1 Bi at 2.29 Å and 3 O at 2.36 to 2.41 Å. At a charge of 0, it has 1 O at 1.49 Å. At a charge of +2, with two unpaired electrons and 78% of the atoms' spin on two O, it has 1 O at 1.25 Å, and one V atom has moved 1.0 Å away from it.", "At a charge of +2, HSE06 leaves a force of 2.3 eV/Å, net of any in the perfect cell, on an atom, so that state might gain up to some tenths of an eV by relaxing.", "The remaining notes are on the crystal's structure and ground state.", "The crystal's relaxation began in space group C2/c with 12 atoms in the primitive cell, and ended within 0.03 Å of the higher symmetry of space group I4_1/a.", "Without spin–orbit coupling, a wide gap in r²SCAN of an oxide of Bi is typically within about 10% of the measured edge of absorption."]}, "run_times": {"this_property": ["Our DFT code, r²SCAN single point (12 atoms, 75 k-points): 6 s on 4 vCPUs (AMD EPYC).", "Our DFT code, HSE06 single point with band energies (12 atoms, 75 k-points, bands at 5 k-points): 73 s on 16 vCPUs (AMD EPYC).", "Our DFT code, r²SCAN single point with band energies (12 atoms, 128 k-points, bands at 4 k-points): 7 s on 4 vCPUs (AMD EPYC).", "Our DFT code, r²SCAN DFPT Γ-point phonons, permittivity and Born charges with their ground state (12 atoms, 128 k-points, further k-points of its own for the field's response): 29 s on 16 vCPUs (AMD EPYC).", "Our DFT code, r²SCAN DFPT Γ-point phonons with their ground state (12 atoms, 432 k-points): 52 s on 16 vCPUs (Intel Xeon).", "pydefect, finite-size charge corrections, 41 runs: 2 to 4 s each on 4 vCPUs, summing to 99 s.", "Its runs, timed or not, include those on the perfect crystal, and the semilocal search for the defect's structures."]}}